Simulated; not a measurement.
{"series": "GaN with 12 Ca on cation sites and 12 X on cation sites, in a cell of 48 formula units, stress-free", "what_changes": "the element X", "about": "These values are gathered from the members' own records, and the series may have further members that aren't given here. A pair of members is compared in the methods that have both. The methods disagree on it if two put it in opposite orders, each by more than any stated margin, and it's otherwise too close to tell if one is within that margin. Signs are counted likewise. A percentage is null where the mean size is within the margin. Agreement between methods doesn't show that they're right.", "quantities": [{"quantity": "the rock salt phase's energy over the wurtzite phase's, in meV per formula unit", "methods_and_checks": ["DFT, from structures that the learned potential PET-MAD proposed. Each semilocal functional has its own relaxations, and any other method is a single point on those of r²SCAN+rVV10. Rock salt's cations are always quasi-random. The nearest checks against measurements follow, for r²SCAN+rVV10. The dopant's share past which rock salt is lower than wurtzite, against where it first appears in films: 33% off on 4 values (mark 25%). This missed our marks. It's 49% against 35 to 40% in AlScN, 37% against 58% in ZnMgO, and 19% against 30% in AlCrN."], "members": [{"member": "Ti", "r²SCAN+rVV10": 240.4, "r²SCAN": 283.4, "PBEsol": 219.7, "LDA": 200.8, "HSE06": 304.3}, {"member": "Zr", "r²SCAN+rVV10": 132.8, "r²SCAN": 173.7, "PBEsol": 121.5, "LDA": 103.6, "HSE06": 184.9}, {"member": "Hf", "r²SCAN+rVV10": 123.6, "r²SCAN": 168.3, "PBEsol": 115.2, "LDA": 99.8, "HSE06": 175.4}, {"member": "Si", "note": "No value, as the rock salt phase distorted past our own limit of 0.40 Å rms."}, {"member": "Ge", "note": "Its own record lists a doubt. In r²SCAN, the rock salt phase distorted past our own limit of 0.40 Å rms.", "r²SCAN+rVV10": 433.2, "PBEsol": 392.3, "LDA": 389.0, "HSE06": 496.0}, {"member": "Sn", "r²SCAN+rVV10": 242.8, "r²SCAN": 288.6, "PBEsol": 236.0, "LDA": 225.9, "HSE06": 320.1}], "agreement": {"margin": 2.0, "all methods": {"on_each_member's_sign": {"agree": 5, "disagree": 0}, "on_each_pair's_order": {"agree": 10, "disagree": 0}}, "PBEsol against r²SCAN+rVV10": {"on_each_member's_sign": {"agree": 5, "disagree": 0}, "on_each_pair's_order": {"agree": 10, "disagree": 0}, "mean_difference": -17.6, "mean_absolute_difference_as_percent_of_the_mean_size": 7.5, "mean_absolute_difference_in_changes_between_members_as_percent_of_their_mean_size": 11.0}, "LDA against r²SCAN+rVV10": {"on_each_member's_sign": {"agree": 5, "disagree": 0}, "on_each_pair's_order": {"agree": 10, "disagree": 0}, "mean_difference": -30.7, "mean_absolute_difference_as_percent_of_the_mean_size": 13.1, "mean_absolute_difference_in_changes_between_members_as_percent_of_their_mean_size": 9.7}, "HSE06 against r²SCAN+rVV10": {"on_each_member's_sign": {"agree": 5, "disagree": 0}, "on_each_pair's_order": {"agree": 10, "disagree": 0}, "mean_difference": 61.6, "mean_absolute_difference_as_percent_of_the_mean_size": 26.3, "mean_absolute_difference_in_changes_between_members_as_percent_of_their_mean_size": 8.6}, "r²SCAN against r²SCAN+rVV10": {"on_each_member's_sign": {"agree": 4, "disagree": 0}, "on_each_pair's_order": {"agree": 6, "disagree": 0}, "mean_difference": 43.6, "mean_absolute_difference_as_percent_of_the_mean_size": 23.6, "mean_absolute_difference_in_changes_between_members_as_percent_of_their_mean_size": 3.5}}}, {"quantity": "the wurtzite phase's gap, in eV", "methods_and_checks": ["DFT, from structures that the learned potential PET-MAD proposed. Each semilocal functional has its own relaxations, and any other method is a single point on those of r²SCAN+rVV10. The gap counts a defect's level. The nearest checks against measurements follow. The HSE06 gap, against AlScN, AlBN, AlYN and ZnMgO films: 12% off on 13 values (mark 10%); the changes are 39% off; 7 of 8 go the right way. This missed our marks."], "members": [{"member": "Ti", "r²SCAN+rVV10": 1.81, "r²SCAN": 1.82, "PBEsol": 1.55, "LDA": 1.52, "HSE06": 2.66}, {"member": "Zr", "r²SCAN+rVV10": 1.79, "r²SCAN": 1.8, "PBEsol": 1.41, "LDA": 1.53, "HSE06": 2.54}, {"member": "Hf", "r²SCAN+rVV10": 1.71, "r²SCAN": 1.71, "PBEsol": 1.32, "LDA": 1.47, "HSE06": 2.46}, {"member": "Si", "r²SCAN+rVV10": 1.79, "r²SCAN": 1.79, "PBEsol": 1.37, "LDA": 1.55, "HSE06": 2.65}, {"member": "Ge", "r²SCAN+rVV10": 1.07, "r²SCAN": 1.06, "PBEsol": 0.7, "LDA": 0.85, "HSE06": 1.9}, {"member": "Sn", "r²SCAN+rVV10": 0.36, "r²SCAN": 0.36, "PBEsol": 0.11, "LDA": 0.18, "HSE06": 1.1}], "agreement": {"margin": 0.03, "all methods": {"on_each_member's_sign": {"agree": 6, "disagree": 0}, "on_each_pair's_order": {"agree": 12, "disagree": 1, "too_close_to_tell": 2}}, "r²SCAN against r²SCAN+rVV10": {"on_each_member's_sign": {"agree": 6, "disagree": 0}, "on_each_pair's_order": {"agree": 12, "disagree": 0, "too_close_to_tell": 3}, "mean_difference": 0.00167, "mean_absolute_difference_as_percent_of_the_mean_size": 0.4, "mean_absolute_difference_in_changes_between_members_as_percent_of_their_mean_size": 1.4}, "PBEsol against r²SCAN+rVV10": {"on_each_member's_sign": {"agree": 6, "disagree": 0}, "on_each_pair's_order": {"agree": 12, "disagree": 0, "too_close_to_tell": 3}, "mean_difference": -0.345, "mean_absolute_difference_as_percent_of_the_mean_size": 24.3, "mean_absolute_difference_in_changes_between_members_as_percent_of_their_mean_size": 13.2}, "LDA against r²SCAN+rVV10": {"on_each_member's_sign": {"agree": 6, "disagree": 0}, "on_each_pair's_order": {"agree": 12, "disagree": 0, "too_close_to_tell": 3}, "mean_difference": -0.238, "mean_absolute_difference_as_percent_of_the_mean_size": 16.8, "mean_absolute_difference_in_changes_between_members_as_percent_of_their_mean_size": 7.1}, "HSE06 against r²SCAN+rVV10": {"on_each_member's_sign": {"agree": 6, "disagree": 0}, "on_each_pair's_order": {"agree": 12, "disagree": 0, "too_close_to_tell": 3}, "mean_difference": 0.797, "mean_absolute_difference_as_percent_of_the_mean_size": 56.0, "mean_absolute_difference_in_changes_between_members_as_percent_of_their_mean_size": 10.3}}}, {"quantity": "the barrier to uniform reversal by the layered hexagonal structure, in meV per formula unit", "methods_and_checks": ["DFT, from structures that the learned potential PET-MAD proposed. Each semilocal functional has its own relaxations, and any other method is a single point on those of r²SCAN+rVV10. A barrier is its top over the starting state, so it leaves out the larger climb from any lower structure on the way. Barriers have no measured values. The nearest checks against measurements follow, for r²SCAN+rVV10. The steepest slope of a uniform reversal's energy against its polarisation, in stress-free cells, against alloy films' coercive fields: 4.0 times as large on 9 values (mark 50%). This missed our marks. In clamped AlScN it's 6 times. Films switch by nuclei and moving walls. That slope's relative changes, against those of coercive fields: the changes are 39% off; 12 of 14 go the right way. This met our marks."], "members": [{"member": "Ti", "note": "No value, as the reversed state had 1 of its 24 columns turn back."}, {"member": "Zr", "r²SCAN+rVV10": 126.1, "r²SCAN": 136.2, "PBEsol": 109.1, "LDA": 103.5, "HSE06": 136.0}, {"member": "Hf", "r²SCAN+rVV10": 128.3, "r²SCAN": 139.6, "PBEsol": 112.7, "LDA": 107.8, "HSE06": 137.7}, {"member": "Si", "r²SCAN+rVV10": 360.1, "r²SCAN": 362.1, "PBEsol": 328.4, "LDA": 334.4, "HSE06": 362.0}, {"member": "Ge", "r²SCAN+rVV10": 340.4, "r²SCAN": 348.4, "PBEsol": 307.5, "LDA": 311.5, "HSE06": 353.3}, {"member": "Sn", "r²SCAN+rVV10": 230.8, "r²SCAN": 242.3, "PBEsol": 213.9, "LDA": 213.8, "HSE06": 250.3}], "agreement": {"margin": 2.0, "all methods": {"on_each_member's_sign": {"agree": 5, "disagree": 0}, "on_each_pair's_order": {"agree": 9, "disagree": 0, "too_close_to_tell": 1}}, "r²SCAN against r²SCAN+rVV10": {"on_each_member's_sign": {"agree": 5, "disagree": 0}, "on_each_pair's_order": {"agree": 10, "disagree": 0}, "mean_difference": 8.58, "mean_absolute_difference_as_percent_of_the_mean_size": 3.6, "mean_absolute_difference_in_changes_between_members_as_percent_of_their_mean_size": 3.3}, "PBEsol against r²SCAN+rVV10": {"on_each_member's_sign": {"agree": 5, "disagree": 0}, "on_each_pair's_order": {"agree": 10, "disagree": 0}, "mean_difference": -22.8, "mean_absolute_difference_as_percent_of_the_mean_size": 9.6, "mean_absolute_difference_in_changes_between_members_as_percent_of_their_mean_size": 7.3}, "LDA against r²SCAN+rVV10": {"on_each_member's_sign": {"agree": 5, "disagree": 0}, "on_each_pair's_order": {"agree": 10, "disagree": 0}, "mean_difference": -22.9, "mean_absolute_difference_as_percent_of_the_mean_size": 9.7, "mean_absolute_difference_in_changes_between_members_as_percent_of_their_mean_size": 4.3}, "HSE06 against r²SCAN+rVV10": {"on_each_member's_sign": {"agree": 5, "disagree": 0}, "on_each_pair's_order": {"agree": 9, "disagree": 0, "too_close_to_tell": 1}, "mean_difference": 10.7, "mean_absolute_difference_as_percent_of_the_mean_size": 4.5, "mean_absolute_difference_in_changes_between_members_as_percent_of_their_mean_size": 5.7}}}, {"quantity": "the barrier on the lowest free path found, in meV per formula unit", "methods_and_checks": ["DFT, from structures that the learned potential PET-MAD proposed. Each semilocal functional has its own relaxations, and any other method is a single point on those of r²SCAN+rVV10. A barrier is its top over the starting state, so it leaves out the larger climb from any lower structure on the way. On a free path the rows of atoms needn't reverse in step, so its barrier depends on the cell's size. The main method is r²SCAN+rVV10. The other methods have only the saddle that is highest in the main one. Barriers have no measured values. The nearest checks against measurements follow, for r²SCAN+rVV10. The steepest slope of a uniform reversal's energy against its polarisation, in stress-free cells, against alloy films' coercive fields: 4.0 times as large on 9 values (mark 50%). This missed our marks. In clamped AlScN it's 6 times. Films switch by nuclei and moving walls. That slope's relative changes, against those of coercive fields: the changes are 39% off; 12 of 14 go the right way. This met our marks."], "members": [{"member": "Ti", "note": "No value, for a reason that its own record gives."}, {"member": "Zr", "r²SCAN+rVV10": 40.1, "r²SCAN": 40.8, "PBEsol": 37.2, "LDA": 36.2, "HSE06": 40.0}, {"member": "Hf", "r²SCAN+rVV10": 44.1, "r²SCAN": 46.2, "PBEsol": 41.0, "LDA": 40.3, "HSE06": 45.0}, {"member": "Si", "r²SCAN+rVV10": 57.9, "r²SCAN": 53.9, "PBEsol": 54.3, "LDA": 58.7, "HSE06": 51.9}, {"member": "Ge", "r²SCAN+rVV10": 60.6, "r²SCAN": 60.7, "PBEsol": 58.5, "LDA": 59.2, "HSE06": 61.1}, {"member": "Sn", "r²SCAN+rVV10": 66.7, "r²SCAN": 64.3, "PBEsol": 63.9, "LDA": 66.4, "HSE06": 62.8}], "agreement": {"margin": 2.0, "all methods": {"on_each_member's_sign": {"agree": 5, "disagree": 0}, "on_each_pair's_order": {"agree": 8, "disagree": 0, "too_close_to_tell": 2}}, "r²SCAN against r²SCAN+rVV10": {"on_each_member's_sign": {"agree": 5, "disagree": 0}, "on_each_pair's_order": {"agree": 10, "disagree": 0}, "mean_difference": -0.7, "mean_absolute_difference_as_percent_of_the_mean_size": 3.5, "mean_absolute_difference_in_changes_between_members_as_percent_of_their_mean_size": 22.0}, "PBEsol against r²SCAN+rVV10": {"on_each_member's_sign": {"agree": 5, "disagree": 0}, "on_each_pair's_order": {"agree": 10, "disagree": 0}, "mean_difference": -2.9, "mean_absolute_difference_as_percent_of_the_mean_size": 5.4, "mean_absolute_difference_in_changes_between_members_as_percent_of_their_mean_size": 4.7}, "LDA against r²SCAN+rVV10": {"on_each_member's_sign": {"agree": 5, "disagree": 0}, "on_each_pair's_order": {"agree": 9, "disagree": 0, "too_close_to_tell": 1}, "mean_difference": -1.72, "mean_absolute_difference_as_percent_of_the_mean_size": 3.8, "mean_absolute_difference_in_changes_between_members_as_percent_of_their_mean_size": 18.5}, "HSE06 against r²SCAN+rVV10": {"on_each_member's_sign": {"agree": 5, "disagree": 0}, "on_each_pair's_order": {"agree": 9, "disagree": 0, "too_close_to_tell": 1}, "mean_difference": -1.72, "mean_absolute_difference_as_percent_of_the_mean_size": 4.2, "mean_absolute_difference_in_changes_between_members_as_percent_of_their_mean_size": 26.1}}}, {"quantity": "the polarisation that reverses by the layered hexagonal structure, in μC/cm²", "methods_and_checks": ["DFT, from structures that the learned potential PET-MAD proposed. Each semilocal functional has its own relaxations, and any other method is a single point on those of r²SCAN+rVV10. The nearest checks against measurements follow, for r²SCAN+rVV10. The polarisation, against the remanent one of AlScN, AlBN, AlYN, AlGdN, GaScN and ZnMgO films: 7% off on 15 values (mark 10%); the changes are 37% off; 6 of 6 go the right way. This met our marks."], "members": [{"member": "Ti", "note": "No value, as the reversed state had 1 of its 24 columns turn back."}, {"member": "Zr", "r²SCAN+rVV10": 95.3, "r²SCAN": 96.5, "PBEsol": 96.1, "LDA": 95.3}, {"member": "Hf", "r²SCAN+rVV10": 98.8, "r²SCAN": 99.6, "PBEsol": 99.5, "LDA": 100.0}, {"member": "Si", "r²SCAN+rVV10": 121.0, "r²SCAN": 119.9, "PBEsol": 121.0, "LDA": 123.4}, {"member": "Ge", "r²SCAN+rVV10": 118.5, "r²SCAN": 118.0, "PBEsol": 118.3, "LDA": 120.7}, {"member": "Sn", "r²SCAN+rVV10": 109.3, "r²SCAN": 108.8}], "agreement": {"margin": 0.3, "all methods": {"on_each_member's_sign": {"agree": 5, "disagree": 0}, "on_each_pair's_order": {"agree": 10, "disagree": 0}}, "r²SCAN against r²SCAN+rVV10": {"on_each_member's_sign": {"agree": 5, "disagree": 0}, "on_each_pair's_order": {"agree": 10, "disagree": 0}, "mean_difference": -0.02, "mean_absolute_difference_as_percent_of_the_mean_size": 0.8, "mean_absolute_difference_in_changes_between_members_as_percent_of_their_mean_size": 8.3}, "PBEsol against r²SCAN+rVV10": {"on_each_member's_sign": {"agree": 4, "disagree": 0}, "on_each_pair's_order": {"agree": 6, "disagree": 0}, "mean_difference": 0.325, "mean_absolute_difference_as_percent_of_the_mean_size": 0.4, "mean_absolute_difference_in_changes_between_members_as_percent_of_their_mean_size": 3.8}, "LDA against r²SCAN+rVV10": {"on_each_member's_sign": {"agree": 4, "disagree": 0}, "on_each_pair's_order": {"agree": 6, "disagree": 0}, "mean_difference": 1.45, "mean_absolute_difference_as_percent_of_the_mean_size": 1.3, "mean_absolute_difference_in_changes_between_members_as_percent_of_their_mean_size": 8.5}}}]}